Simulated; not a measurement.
{"material": "amorphous Al₉₅Sr₅ oxide", "family": "amorphous high-κ oxides", "design": {"base": "Al", "second": "Sr", "second_percent": 5, "third": null, "third_percent": 0, "fourth": null, "fourth_percent": 0, "nitrogen": 0}, "nominal_atomic_percent": {"Al": 38.38, "O": 59.6, "Sr": 2.02}, "method": "One cell of this glass, which learned potentials quenched from the melt and DFT then relaxed. One cell's values scatter about the glass's. Springs kept the hot anions from pairing. So fast a quench leaves more disorder than a real glass has, and the composition may really crystallise or unmix. VASP then calculated the cells in r²SCAN+rVV10 at one k-point, without spin. A learned potential proposes how the ions follow a strain or a field, and directions in which it slides are pinned. That can leave one cell's modulus a fifth too high. The moduli are Voigt's averages, an upper bound. Neighbours are counted within 1.32 times the cation's usual distance to its three nearest anions, and their means are over the cations. The mean bond length averages each kind of bond's median. The formation energy is from the elements' crystals and molecules, with no correction. The electrons' responses are plain r²SCAN's. The spectrum is of independent electrons on a finer mesh, with the empty bands raised by HSE06's shift. Tauc's line is fitted where α is 30,000 to 200,000 per cm, and no gap is given where it ends well below the cells' lowest transitions. The index is at 633 nm, from ε∞ in a finite field, with that spectrum's dispersion.", "check_against_measurements": {"summary": "Against measurements on dense films and bulk glasses of oxides and oxynitrides, this method's mean error, and its root-mean-square error in a change, were: density 1% low and 5% (45 cases); Young's modulus 18% low and 21% (29 cases); index 1% high and 3% (34 cases); dielectric constant κ 3% low and 37% (76 cases); Tauc gap 13% low and 23% (31 cases, and 1 with no value). Over amorphous materials of all sorts, they were 1% high and 2% for 50 bond lengths, and 1% high and 13% for 53 coordination numbers. No formation energy or thermal conductivity was compared.", "properties": {"density": {"bar": "met", "least_change_taken_as_resolved": "12%"}, "Young's modulus": {"bar": "missed, with an error in a change of 21% (23% among films), against a bar of 11% and 64% for predicting no change", "least_change_taken_as_resolved": "26%"}, "refractive index": {"bar": "missed, with an error in a change of 4.1% among films, against a bar of 3.5% and 19% for predicting no change", "least_change_taken_as_resolved": "7%"}, "dielectric constant κ": {"bar": "missed, with an error in a change of 37% (45% among films), against a bar of 15% and 90% for predicting no change", "least_change_taken_as_resolved": "57%"}, "Tauc gap": {"bar": "missed, with an error in a change of 23%, against a bar of 9% and 39% for predicting no change", "least_change_taken_as_resolved": "26%"}, "mean bond length": {"bar": "missed, with an error in a change of 2.7% among films, against a bar of 2% and 22% for predicting no change", "least_change_taken_as_resolved": "4%"}, "mean coordination number": {"bar": "missed, with an error in a change of 13% (15% among films), against a bar of 10% and 69% for predicting no change", "least_change_taken_as_resolved": "17%"}}}, "atoms_in_the_cell": {"Al": 38, "O": 59, "Sr": 2}, "density_g_per_cm3": 3.382, "youngs_modulus_gpa": 152.23, "mean_coordination": 4.9, "mean_bond_length_angstrom": 1.882, "formation_energy_ev_per_atom": -3.227, "static_dielectric_constant": 9.868, "refractive_index": 1.699, "tauc_gap_ev": 5.38, "bulk_modulus_gpa": 127.752, "shear_modulus_gpa": 58.487, "electronic_dielectric_constant": 2.842, "hse06_gap_between_levels_at_gamma_ev": 4.874, "failures": [], "structure_from_the_learned_potential": {"cubic_cell_side_angstrom": 10.184, "positions_angstrom": {"Al": [[9.883, 7.861, 5.524], [7.041, 9.297, 1.989], [3.919, 4.539, 4.452], [1.028, 5.422, 6.169], [9.042, 5.778, 3.495], [8.926, 10.121, 4.458], [0.963, 1.908, 9.45], [0.833, 9.849, 7.524], [3.092, 7.002, 4.769], [6.165, 0.41, 4.732], [2.208, 8.782, 10.025], [6.722, 8.503, 6.461], [5.998, 1.39, 9.551], [4.264, 9.147, 2.662], [2.34, 3.277, 2.381], [1.82, 4.941, 9.14], [8.698, 2.821, 0.543], [3.446, 0.928, 0.254], [9.339, 7.897, 8.485], [1.212, 6.125, 1.279], [4.041, 0.297, 7.152], [6.053, 3.284, 6.544], [4.521, 5.787, 0.143], [4.159, 5.628, 7.168], [8.348, 5.632, 6.542], [8.675, 0.0, 10.177], [5.189, 8.71, 9.522], [6.787, 4.63, 1.796], [6.686, 6.555, 8.955], [0.49, 1.297, 2.01], [7.705, 2.998, 4.303], [5.164, 2.23, 2.508], [10.036, 8.409, 2.309], [0.123, 2.994, 4.418], [9.036, 5.08, 9.209], [2.538, 7.744, 7.412], [1.926, 2.597, 7.074], [6.109, 6.833, 3.859]], "O": [[3.882, 3.208, 3.289], [0.713, 1.417, 7.649], [9.058, 1.779, 4.82], [2.122, 3.225, 8.741], [0.039, 0.767, 0.341], [2.416, 5.322, 4.922], [0.076, 9.642, 5.876], [2.379, 5.645, 7.604], [0.408, 5.437, 10.029], [2.138, 0.329, 9.393], [4.538, 6.083, 3.908], [4.679, 0.311, 8.858], [7.312, 5.874, 2.98], [0.367, 10.035, 3.005], [6.273, 8.147, 8.134], [4.671, 4.311, 6.086], [3.321, 1.771, 6.48], [9.933, 5.311, 7.512], [9.117, 8.327, 3.98], [7.592, 9.903, 5.752], [1.724, 4.818, 2.319], [8.688, 7.577, 6.872], [4.793, 0.598, 3.309], [3.93, 7.171, 6.363], [7.396, 0.223, 3.334], [8.641, 8.997, 1.316], [9.6, 6.029, 5.166], [5.185, 9.733, 6.007], [4.887, 1.879, 0.751], [1.361, 2.236, 3.456], [6.682, 3.112, 2.789], [3.105, 8.407, 3.719], [9.083, 9.659, 8.55], [2.141, 2.027, 1.087], [3.491, 8.086, 8.985], [0.97, 8.216, 8.441], [7.492, 5.212, 8.072], [9.715, 3.11, 9.319], [0.958, 3.527, 5.913], [5.655, 7.161, 0.204], [3.601, 9.494, 1.053], [9.318, 2.344, 2.047], [6.338, 9.751, 0.391], [8.429, 6.886, 9.537], [6.703, 7.036, 5.469], [6.158, 2.345, 8.012], [1.416, 7.329, 5.896], [1.249, 8.015, 1.087], [7.559, 4.063, 5.843], [7.709, 1.518, 10.011], [5.176, 4.671, 1.259], [10.015, 6.604, 2.358], [2.549, 9.511, 6.937], [7.967, 4.421, 0.521], [9.102, 4.063, 3.767], [6.277, 2.123, 5.163], [5.038, 5.533, 8.629], [2.79, 5.795, 0.172], [5.825, 8.29, 2.838]], "Sr": [[8.504, 1.722, 7.311], [2.223, 0.236, 4.651]]}}, "structure_relaxed_by_dft": {"cubic_cell_side_angstrom": 10.173, "positions_angstrom": {"Al": [[9.876, 7.863, 5.519], [7.028, 9.283, 1.981], [3.905, 4.526, 4.445], [1.013, 5.422, 6.165], [9.024, 5.778, 3.495], [8.932, 10.119, 4.426], [0.955, 1.905, 9.436], [0.847, 9.844, 7.525], [3.082, 6.99, 4.768], [6.164, 0.39, 4.727], [2.205, 8.764, 10.013], [6.792, 8.465, 6.467], [5.988, 1.392, 9.545], [4.257, 9.126, 2.662], [2.348, 3.269, 2.373], [1.825, 4.939, 9.141], [8.693, 2.826, 0.532], [3.439, 0.921, 0.248], [9.332, 7.89, 8.48], [1.206, 6.119, 1.28], [4.052, 0.295, 7.138], [6.035, 3.259, 6.526], [4.511, 5.787, 0.154], [4.156, 5.613, 7.164], [8.3, 5.644, 6.514], [8.649, 0.003, 10.165], [5.18, 8.703, 9.51], [6.774, 4.626, 1.789], [6.679, 6.55, 8.959], [0.489, 1.307, 2.006], [7.699, 2.994, 4.296], [5.166, 2.214, 2.512], [10.022, 8.398, 2.304], [0.13, 3.003, 4.403], [9.025, 5.076, 9.183], [2.543, 7.732, 7.408], [1.935, 2.606, 7.068], [6.105, 6.816, 3.864]], "O": [[3.882, 3.193, 3.289], [0.726, 1.421, 7.637], [9.058, 1.778, 4.802], [2.125, 3.223, 8.744], [0.017, 0.785, 0.343], [2.403, 5.31, 4.921], [0.083, 9.638, 5.871], [2.373, 5.637, 7.6], [0.403, 5.432, 10.017], [2.118, 0.319, 9.388], [4.532, 6.073, 3.91], [4.661, 0.311, 8.855], [7.301, 5.864, 2.976], [0.338, 10.038, 3.005], [6.271, 8.14, 8.128], [4.66, 4.299, 6.077], [3.327, 1.77, 6.478], [9.904, 5.34, 7.498], [9.112, 8.316, 3.973], [7.599, 9.88, 5.728], [1.724, 4.809, 2.315], [8.664, 7.603, 6.864], [4.788, 0.584, 3.305], [3.927, 7.153, 6.356], [7.389, 0.224, 3.32], [8.628, 8.985, 1.31], [9.583, 6.039, 5.165], [5.19, 9.715, 5.998], [4.879, 1.872, 0.757], [1.368, 2.232, 3.45], [6.678, 3.112, 2.785], [3.091, 8.392, 3.716], [9.083, 9.655, 8.541], [2.138, 2.013, 1.086], [3.492, 8.078, 8.974], [0.971, 8.2, 8.432], [7.476, 5.219, 8.058], [9.695, 3.114, 9.285], [0.944, 3.528, 5.917], [5.648, 7.161, 0.215], [3.599, 9.474, 1.051], [9.335, 2.388, 2.038], [6.34, 9.74, 0.377], [8.42, 6.882, 9.53], [6.726, 6.98, 5.479], [6.148, 2.314, 7.991], [1.413, 7.321, 5.895], [1.243, 8.011, 1.091], [7.534, 4.058, 5.835], [7.696, 1.527, 10.008], [5.159, 4.668, 1.265], [10.003, 6.594, 2.358], [2.556, 9.499, 6.931], [7.951, 4.422, 0.51], [9.088, 4.072, 3.782], [6.283, 2.105, 5.151], [5.026, 5.526, 8.634], [2.781, 5.812, 0.181], [5.822, 8.28, 2.853]], "Sr": [[8.501, 1.697, 7.281], [2.225, 0.243, 4.652]]}}, "run_times": ["melt and quench on the learned potential PET-MAD-S 1.6 (with VASP's single points, to correct its pressure), 6 runs (99 atoms): 6,244 to 6,448 s each on 4 vCPUs (AMD EPYC).", "r²SCAN+rVV10 relaxation in VASP, 6 runs (99 atoms): 257 to 496 s each on 16 vCPUs (AMD EPYC).", "r²SCAN response to a field in VASP, 4 runs (99 atoms): 423 to 907 s each on 16 vCPUs (AMD EPYC, Intel Xeon).", "r²SCAN+rVV10 force constants in VASP, 4 runs (99 atoms): 330 to 560 s each on 16 vCPUs (AMD EPYC).", "r²SCAN+rVV10 elastic constants in VASP, 6 runs (99 atoms): 616 to 880 s each on 16 vCPUs (AMD EPYC).", "HSE06 levels in VASP, 4 runs (99 atoms): 70 to 197 s each on 16 vCPUs (AMD EPYC).", "r²SCAN optical spectrum in VASP, 4 runs (99 atoms): 273 to 503 s each on 16 vCPUs (AMD EPYC, Intel Xeon)."]}